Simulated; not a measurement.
{"formula": "LaRhAg2", "space_group": "I4/mmm", "property": "electric field gradients and quadrupole couplings", "method": {"name": "r²SCAN", "program": "dft", "known_error": "In our tests on 74 crystals, 83 quadrupole couplings of various elements lay typically 10% from the measured ones, and within 25% four times in five, though small ones can be far off."}, "notes": ["The gradients are for atoms at rest. Vzz is the tensor's principal value of largest size. A coupling is the size of eQVzz/h, for the isotope's tabulated quadrupole moment Q (Stone, IAEA, INDC(NDS)-0833, 2021)."], "caution": "Some of these results are doubtful; see the notes after them.", "values": {"sites": {"La": {"Vzz_1e21_V_per_m2": -8.25, "asymmetry": 0.0, "Vzz_axis": "along c", "isotope": "139La", "quadrupole_coupling_size_MHz": 41.1, "highest_NQR_line_MHz": 8.8}, "Rh": {"Vzz_1e21_V_per_m2": -15.7, "asymmetry": 0.0}, "Ag": {"Vzz_1e21_V_per_m2": 4.72, "asymmetry": 0.0}}}, "structure": {"cell": {"a": 4.016, "c": 9.879}, "sites": [["La", "2a", 0, 0, 0], ["Rh", "2b", 0, 0, 0.5], ["Ag", "4d", 0, 0.5, 0.25]], "relaxed_in": "r²SCAN", "starting_structure": "a calculated one from the Alexandria database"}, "ground_state": {"method": "r²SCAN", "program": "dft", "energy_above_hull_meV_per_atom": 38, "magnetic_order": "none"}, "notes_on_the_results": {"notes": ["At Rh and Ag, a coarser mesh of k-points may change the gradient by up to a quarter, or by 0.04 × 10²¹ V/m² where it is small."]}, "run_times": {"this_property": ["r²SCAN single point with electric field gradients (4 atoms, 12,800 k-points): 15 s on 16 vCPUs (AMD EPYC).", "r²SCAN single point with electric field gradients (4 atoms, 4,800 k-points): 21 s on 4 vCPUs (AMD EPYC).", "Together these used 5.4 vCPU-minutes."]}}